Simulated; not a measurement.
{"formula": "NH4MgBr3", "space_group": "P6_3", "property": "band gap", "method": {"name": "HSE06, without phonons or spin–orbit coupling, but for the values that name the coupling", "program": "dft"}, "caution": "The crystal's structure or ground state is in some doubt; see the notes after the results.", "values": {"band_gap_eV": 5.45, "gap_type": "indirect, but nearly direct", "valence_top_at": "M", "conduction_bottom_at": "Γ", "least_direct_gap_eV": 5.47, "least_direct_gap_at": "Γ", "band_gap_with_spin_orbit_eV": 5.36}, "structure": {"cell": {"a": 7.41, "c": 6.5}, "sites": [["N", "2b", "1/3", "2/3", 0], ["H", "2b", "1/3", "2/3", 0.1576], ["H", "6c", 0.201, 0.6664, 0.9503], ["Mg", "2a", 0, 0, 0.1861], ["Br", "6c", 0.1202, 0.3251, 0.4349]], "relaxed_in": "r²SCAN+rVV10", "starting_structure": "a calculated one from the Alexandria database"}, "ground_state": {"method": "r²SCAN+rVV10", "program": "dft", "energy_above_hull_meV_per_atom": 8, "band_gap_eV": 4.84, "magnetic_order": "none"}, "notes_on_the_results": {"notes": ["The gap with spin–orbit coupling is HSE06's, less the 0.09 eV that the coupling takes from the gap in r²SCAN on this structure.", "The remaining notes are on the crystal's structure and ground state.", "The crystal's relaxation moved far from the starting structure."], "on_the_method": {"known_error": "In our tests on ten ionic halides to which it gave 4 to 6 eV, HSE06 was 1.1 to 2.6 eV narrower than the measured band gap."}}, "run_times": {"this_property": ["HSE06 single point with band energies (18 atoms, 3×3×3 k-mesh, bands at 4 k-points): 15 s on 16 vCPUs (AMD EPYC).", "r²SCAN single point, 2 runs (18 atoms): 8 s (36 k-points) and 10 s (150 k-points) on 4 vCPUs (AMD EPYC).", "r²SCAN single point with band energies (18 atoms, 36 k-points, bands at 47 k-points): 8 s on 16 vCPUs (Intel Xeon).", "r²SCAN single point with band energies (18 atoms, 36 k-points, bands at 10 k-points): 9 s on 4 vCPUs (AMD EPYC).", "r²SCAN+SOC single point with band energies (18 atoms, 36 k-points, with a search for the band edges over many further k-points): 23 s on 16 vCPUs (AMD EPYC).", "Together these used 14 vCPU-minutes.", "Of these, the runs added for a study of the band edges with spin–orbit coupling (methods run: r²SCAN, r²SCAN+SOC) used 10 vCPU-minutes.", "A calculation may also rest on runs that weren't added for it."]}}